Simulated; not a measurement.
{"formula": "Pb3MgBr8", "space_group": "R-3m", "property": "refractive index and optical absorption", "method": {"name": "r²SCAN with spin–orbit coupling, by independent particles, with the shift that would give HSE06's gap without the coupling, and without excitons, local fields or phonons", "program": "dft", "known_error": "In our tests it missed 15 measured gaps of compounds of Tl, Pb or Bi by 0.4 eV on average, mostly too low, and eight refractive indices were 4% too high."}, "notes": ["Each transition is smeared by 0.1 eV, which limits how well an onset is placed.", "Local fields would lower the index and the absorption most for light polarised perpendicular to its layers. In our tests on four layered semiconductors, that index less the one within the layers was 0.2 to 0.6 too high, so a large birefringence may be half the real one, and a small one many times too small or of the wrong sign.", "In our tests on five halides of Tl or Pb, HSE06's gap with the coupling was 0.4 to 1.0 eV narrower than the measured one.", "The remaining notes are on the crystal's structure and ground state.", "Without spin–orbit coupling, the gap in r²SCAN+rVV10 of a halide of Tl or Pb is typically about 10% too narrow.", "With spin–orbit coupling a gap in r²SCAN+rVV10 is usually too narrow, so it needn't be nearer the real one than the gap without."], "structure": {"cell": {"a": 8.564, "c": 18.965}, "sites": [["Pb", "9d", 0.5, 0, 0.5], ["Mg", "3b", 0, 0, 0.5], ["Br", "6c", 0, 0, 0.2567], ["Br", "18h", 0.1498, 0.8502, 0.5828]], "relaxed_in": "r²SCAN+rVV10", "starting_structure": "a calculated one from the Alexandria database"}, "values": {"refractive_index_at_long_wavelengths": 2.16, "electronic_permittivity": 4.66, "refractive_index_at_589_nm": 2.28, "refractive_index_at_589_nm_by_polarisation": {"across c": 2.33, "along c": 2.2}, "birefringence_at_long_wavelengths": 0.107, "birefringence_at_589_nm": 0.13, "abbe_number": 12, "onset_of_direct_absorption_at_1_per_μm_eV": 3.21, "onset_above_band_gap_eV": 0.04, "onset_of_direct_absorption_at_10_per_μm_eV": 3.57, "direct_absorption_at_589_nm_per_μm": 0, "efficiency_of_an_ideal_solar_cell_0.5_μm_thick_by_direct_absorption_percent": 2.7}, "ground_state": {"method": "r²SCAN+rVV10", "program": "dft", "energy_above_hull_meV_per_atom": 48, "magnetic_order": "none"}, "notes_on_the_results": {"notes": ["Every transition is moved up by 0.43 eV, which without the coupling would make the least direct gap 3.70 eV, as in HSE06. The coupling narrows r²SCAN's least direct gap by 0.52 eV, to 2.74 eV, which the shift makes 3.17 eV. It narrows r²SCAN's band gap by 0.50 eV, and the same change turns the 3.67 eV in HSE06 into 3.17 eV.", "The polarisations' onsets lie close together: their spread, from where one reaches 1 per μm to where all do, is 0.01 eV.", "Up to 10 eV, the mean ε₂, smoothed by 0.1 eV, has peaks of 6.3 at 5.1 eV and 6.4 at 6.2 eV.", "Sunlight (AM1.5G) offers 1.2 mA/cm² above the band gap of 3.17 eV, of which a film 500 nm thick on a mirror, with no reflection at its front, absorbs 1.0. With only the radiative loss of a perfect absorber with that gap, a film's efficiency would be 2.7%.", "Without the coupling, by the same functional and shift, absorption would reach 1 per μm at 3.89 eV, which is 0.22 eV above its band gap of 3.67 eV; the spread between polarisations would be 0.41 eV; the index at 589 nm would be 2.20; the Abbe number would be 16.8; a film's efficiency would be 0.3%."]}, "run_times": {"this_property": ["r²SCAN single point, 2 runs (12 atoms): 10 s (98 k-points) and 21 s (3×3×3 k-mesh) on 4 vCPUs (Intel Xeon).", "r²SCAN single point with band energies, 2 runs (12 atoms, 3×3×3 k-mesh): 12 s (bands at 36 k-points) and 41 s (bands at 17 k-points) on 4 vCPUs (Intel Xeon).", "HSE06 single point with band energies (12 atoms, 16 k-points, bands at 4 k-points): 20 s on 16 vCPUs (AMD EPYC).", "r²SCAN+SOC single point with band energies (12 atoms, 3×3×3 k-mesh, with a search for the band edges over many further k-points): 8 s on 16 vCPUs (AMD EPYC).", "r²SCAN+SOC single point with independent-particle optics (12 atoms, 50 k-points, 3,200-point k-mesh for the optics, 248 bands): 7.6 min on 16 vCPUs (AMD EPYC).", "r²SCAN single point with independent-particle optics (12 atoms, 50 k-points, 3,200-point k-mesh for the optics, 124 bands): 62 s on 16 vCPUs (AMD EPYC).", "r²SCAN single point with independent-particle optics (12 atoms, 50 k-points, 124 bands, k·p interpolation between the k-points): 36 s on 4 vCPUs (AMD EPYC).", "Together these used 2.6 vCPU-hours."]}}